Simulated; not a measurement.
{"formula": "CsInP2O7", "space_group": "P2_1/c", "property": "relaxed structure and formation energy", "method": {"name": "r²SCAN", "program": "dft", "known_error": "On oxides and halides in our tests, it missed measured formation enthalpies by 0.07 eV per atom and volumes by 1% on average. Its competing phases and elements may have used any of our builds. Put on one zero, their energies agreed within 0.13 meV per atom in nine of ten, but about one magnetic run in fifty ended in another state."}, "notes": ["A learned potential took the relaxation's first steps, and DFT finished it. No distortion of lower symmetry was looked for, except any that an order of spins or orbitals brings, so the crystal may be unstable against one.", "The hull is built from a list of measured and predicted phases of these elements, in the same method. Most of those were relaxed by a learned potential and then loosely by DFT, which in a few left the potential's cell as it was.", "A label such as P1 counts that element's sites, in the structure's order.", "The formation energy is relative to bcc Cs, tetragonal In, black P (measured enthalpies usually start from red P or else from white P, which lies higher) and O₂ molecules.", "Our list of phases has no other structure of this formula, so none was compared.", "The gap in r²SCAN is typically 20 to 30% too narrow, by our tests."], "values": {"formation_energy_eV_per_atom": -2.39, "energy_above_hull_meV_per_atom": 0, "cohesive_energy_eV_per_atom": 5.09, "band_gap_eV": 4.84, "gap_is_direct": false, "least_direct_gap_eV": 4.94, "density_g_per_cm3": 4.14, "volume_Å3_per_atom": 15.38, "magnetic_order": "none", "dimensions_of_bonding": 3, "is_polar": false, "nearest_neighbours_Å": {"P–O": 1.5, "In–O": 2.12, "Cs–O": 3.01}, "neighbours": {"Cs": "10 O at 3.01 to 3.49 Å [3 more O at 4.01 to 4.06 Å]", "In": "6 O at 2.12 to 2.16 Å [InO₆ octahedron, angles 84 to 98°]", "P1 and P2": "4 O at 1.50 to 1.62 Å", "O1, O2 and O6": "1 P at 1.52 to 1.53 Å, 1 In at 2.13 to 2.15 Å (P–O–In 134 to 144°) and 2 Cs at 3.01 to 3.33 Å", "O3 and O4": "1 P at 1.50 to 1.51 Å, 1 In at 2.12 to 2.16 Å (P–O–In 160 to 164°) and 1 Cs at 3.28 to 3.49 Å", "O5": "2 P at 1.62 Å (128° apart) and 1 Cs at 3.44 Å", "O7": "1 P at 1.52 Å, 1 In at 2.13 Å (P–O–In 129°) and 1 Cs at 3.03 Å"}, "shortest_distances_of_other_pairs_Å": {"Cs–P": 3.72}, "lowest_mixture_of_other_formulas": [{"formula": "InPO4", "space_group": "Cmcm", "share_of_atoms": 0.545, "formation_energy_eV_per_atom": -2.253, "structure_is_from": "the Materials Project"}, {"formula": "CsPO3", "space_group": "P2_1/c", "share_of_atoms": 0.455, "formation_energy_eV_per_atom": -2.452, "structure_is_from": "the Materials Project"}], "energy_above_that_mixture_meV_per_atom": -47}, "measured": ["Measured at an unlisted temperature: a = 7.741 Å, b = 10.360 Å, c = 8.597 Å and β = 104.57° (Zhang et al., Chemistry of Materials, 2004; COD 4000469). The relaxed volume is 1.4% larger. In the measured cell, the relaxed fractional coordinates put every atom within 0.05 Å of its measured place.", "Measured: volume 15.17 Å³/atom (293 K, diffraction)."], "structure": {"cell": {"a": 7.756, "b": 10.424, "c": 8.648, "beta": 104.6}, "sites": [["Cs", "4e", 0.1944, 0.1968, 0.0443], ["In", "4e", 0.2382, 0.6012, 0.2577], ["P", "4e", 0.1327, 0.593, 0.8299], ["P", "4e", 0.4274, 0.6291, 0.6834], ["O", "4e", 0.0021, 0.0028, 0.2303], ["O", "4e", 0.0852, 0.7283, 0.7657], ["O", "4e", 0.1512, 0.5811, 0.006], ["O", "4e", 0.3193, 0.6009, 0.5156], ["O", "4e", 0.3249, 0.5575, 0.8007], ["O", "4e", 0.3861, 0.0724, 0.7741], ["O", "4e", 0.4419, 0.7291, 0.2272]], "relaxed_in": "r²SCAN", "before_relaxation": {"source": "a measured one from the Crystallography Open Database", "space_group": "P2_1/c", "cell": {"a": 7.741, "b": 10.36, "c": 8.597, "beta": 104.57}, "sites": [["Cs", "4e", 0.1957, 0.2, 0.0419], ["In", "4e", 0.2382, 0.6015, 0.2577], ["P", "4e", 0.1341, 0.5915, 0.83], ["P", "4e", 0.4277, 0.6289, 0.6826], ["O", "4e", 0.0022, 0.004, 0.2307], ["O", "4e", 0.0866, 0.7277, 0.7669], ["O", "4e", 0.1541, 0.579, 0.007], ["O", "4e", 0.3197, 0.6022, 0.5142], ["O", "4e", 0.325, 0.5558, 0.799], ["O", "4e", 0.386, 0.0727, 0.775], ["O", "4e", 0.4422, 0.7287, 0.2284]]}}, "notes_on_the_results": {"notes": ["Through its 6 O, In shares corners with 6 P. Through its 4 O, each P shares corners with 3 In and 1 P (P–O–P 128°). That count leaves out Cs.", "The relaxed crystal is itself among the listed phases, one from the Materials Project, and the Materials Project or the COD lists a sample in its space group.", "No moments survive from a start with parallel spins.", "The band gap is indirect, from the zone-boundary point k = (0.5, 0, 0) to Γ. The least direct gap lies at Γ. Here k is in the reciprocal axes of the conventional cell."]}, "run_times": {"relaxation_and_ground_state": ["The learned potential PET-MAD, first guess at the structure, which DFT may not use (44 atoms): 19 s on 4 vCPUs (AMD EPYC).", "r²SCAN single point, 2 runs (44 atoms): 17 s (16 k-points, spin-polarised) and 21 s (60 k-points) on 16 vCPUs (AMD EPYC).", "r²SCAN relaxation (44 atoms, 16 k-points, 6 steps): 33 s on 16 vCPUs (Intel Xeon).", "r²SCAN single point with band energies, 3 runs (44 atoms, 16 k-points): from 12 s (bands at 9 k-points) to 35 s (bands at 69 k-points) on 16 vCPUs (AMD EPYC), summing to 64 s.", "Together these used 37 vCPU-minutes."]}}